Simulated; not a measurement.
{"formula": "TaPtSe5", "space_group": "Cmcm", "property": "band gap", "method": {"name": "HSE06, without phonons or spin–orbit coupling, but for the values that name the coupling", "program": "dft", "known_error": "In our tests HSE06 closed several narrow gaps, of up to 0.3 eV, and an optical one of 0.75 eV. A zero can also be false where the real crystal has a lower symmetry."}, "notes": ["The calculation keeps the crystal's symmetry, so it could miss a gap that needs orbitals or charges to order, or atoms to pair."], "structure": {"cell": {"a": 3.51, "b": 12.692, "c": 14.294}, "sites": [["Pt", "4a", 0, 0, 0], ["Ta", "4c", 0, 0.4947, 0.25], ["Se", "4c", 0, 0.8418, 0.25], ["Se", "8f", 0, 0.1027, 0.1483], ["Se", "8f", 0, 0.3923, 0.0809]], "relaxed_in": "r²SCAN+rVV10", "starting_structure": "a guess, made by putting other elements into another crystal's structure, and relaxing or resizing it with learned potentials"}, "values": {"band_gap_eV": 0.0, "band_gap_with_spin_orbit_eV": 0.0}, "ground_state": {"method": "r²SCAN+rVV10", "program": "dft", "energy_above_hull_meV_per_atom": 24, "band_gap_eV": 0.0, "band_gap_with_spin_orbit_eV": 0.0, "magnetic_order": "none"}, "notes_on_the_results": {"notes": ["When HSE06 is made self-consistent with spin–orbit coupling, there is still no gap."]}, "run_times": {"this_property": ["HSE06 single point with band energies (14 atoms, 54 k-points, bands at 12 k-points): 76 s on 16 vCPUs (Intel Xeon).", "HSE06 single point (14 atoms, 54 k-points): 63 s on 16 vCPUs (Intel Xeon).", "r²SCAN+SOC single point with band energies (14 atoms, 96 k-points, with a search for the band edges over many further k-points): 35 s on 16 vCPUs (Intel Xeon).", "HSE06+SOC single point with band energies (14 atoms, 54 k-points, bands at 4 k-points): 14 min on 16 vCPUs (Intel Xeon).", "r²SCAN single point (14 atoms, 40 k-points): 30 s on 4 vCPUs (Intel Xeon).", "r²SCAN single point (14 atoms, 324 k-points): 9 s on 16 vCPUs (AMD EPYC).", "r²SCAN single point with band energies (14 atoms, 160 k-points, bands at 152 k-points): 26 s on 16 vCPUs (AMD EPYC).", "Together these used 4.7 vCPU-hours."]}}